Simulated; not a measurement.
{"formula": "FeGa3", "space_group": "P4_2/mnm", "property": "point defect", "of": {"defect": "Fe vacancy"}, "method": {"name": "HSE06 supercell at one k-point, with the atoms held where r²SCAN left them after a search in PBEsol, and corrected for its size", "program": "VASP 6.6.1, with our DFT code for the band gap and the permittivities, and pydefect 0.10.1 for the correction", "known_error": "This sort of defect wasn't checked systematically, but donors' levels deeper than 0.1 eV were 0.3 eV from measured ones on average, and anion vacancies' 0.5 eV."}, "notes": ["Charges from +2 to −2 were calculated, in a supercell of 64 atoms whose images lie 10.9 Å apart. There, at one mean-value k-point, away from Γ, VASP relaxed 14 defect structures with PBEsol, and then, with r²SCAN, the best at each charge that the defect held. A relaxation stops, often at its first step in the second functional, once it is predicted to gain under 4 meV more in the first or 8 meV in the second, and that gain is counted. One that runs out of steps may have up to 50 meV left. The size correction (after Kumagai and Oba) uses a static permittivity of 37 to 44 by axis.", "HSE06 may make the gap of a non-magnetic compound of Fe far too wide, as it does pyrite's by over 1 eV, so levels may lie nearer one edge or both than is given.", "The remaining notes are on the crystal's structure and ground state.", "In an intermetallic compound, boride, carbide or silicide of a transition metal, the gap in r²SCAN can be too wide as well as too narrow."], "caution": "Some of these results are doubtful; see the notes after them.", "values": {"host_band_gap_eV": 0.97}, "structure": {"cell": {"a": 6.185, "c": 6.495}, "sites": [["Fe", "4f", 0.157, 0.157, 0], ["Ga", "4c", 0, 0.5, 0], ["Ga", "8j", 0.3447, 0.3447, 0.2637]], "relaxed_in": "r²SCAN", "starting_structure": "a measured one from the Crystallography Open Database"}, "ground_state": {"method": "r²SCAN", "program": "our DFT code", "energy_above_hull_meV_per_atom": 0, "magnetic_order": "none"}, "notes_on_the_results": {"notes": ["VASP then ran HSE06 on five of the defect's structures and on the perfect cell, with the atoms held. Those are the states that were stable in r²SCAN or might become so, and the hybrid hasn't tested any other charge. The valence-band top is the perfect cell's highest level, moved by r²SCAN's step from its k-point to the true top, and the gap of 1.0 eV is HSE06's by our DFT code.", "In a hybrid, at least one of this crystal's defects came out stable throughout the gap with its spin spread over many atoms. So the host's own atoms probably take moments in any cell that has spin, which then lies far too low beside those that were run without it. No charge or level here is settled.", "As the Fermi level rises through the gap, the defect's charge seems to go from +1 to 0. (+1/0) isn't settled: at a charge of 0, a further electron may well be held like the one before it, but this method can't show by how much. It isn't known whether the defect can turn negative.", "Counting from the valence-band top, the study from r²SCAN's energies, in the same gap, has (+1/−1) at 0.55 eV; (−1/−2) at 0.81 eV.", "At a charge of +1, with one unpaired electron, its 8 nearest Ga (at first 2.33 to 2.47 Å away) move about 0.05 Å inwards, and its nearest Fe (at first 2.75 Å away) moves about 0.05 Å inwards.", "In HSE06 some of the charge is in a band at a charge of −1, so that state is left out.", "These further numbers aren't settled. A state at a charge of −1 isn't counted, since some of the charge is in a band. If it is counted, then by HSE06's own states, at +2, +1, 0, −1 and −2, (+1/−1) lies 0.28 eV below the conduction-band bottom, and (+1/0) lies 3.76 eV inside the conduction band. A level so far inside a band says little of the defect, since one of its two states is then far from the lowest at its charge. The energy of so spread an electron depends on the cell. At its one k-point, the perfect crystal's lowest empty level lies 0.34 eV above the conduction-band bottom, and the electron gains up to 0.13 eV by exchange with itself."]}, "run_times": {"this_property": ["Our DFT code, r²SCAN single point (16 atoms, 36 k-points): 9 s on 4 vCPUs (AMD EPYC).", "Our DFT code, HSE06 single point with band energies (16 atoms, 54 k-points, bands at 3 k-points): 88 s on 16 vCPUs (AMD EPYC).", "Our DFT code, r²SCAN single point with band energies (16 atoms, 5×5×5 k-mesh, bands at 4 k-points): 9 s on 4 vCPUs (AMD EPYC).", "Our DFT code, r²SCAN DFPT Γ-point phonons, permittivity and Born charges with their ground state (16 atoms, 5×5×5 k-mesh, 5×5×5 k-mesh for the density and further k-points of its own for the field's response): 75 s on 16 vCPUs (AMD EPYC).", "pydefect, finite-size charge corrections, 19 runs: 2 s each on 4 vCPUs, summing to 38 s.", "Its runs, timed or not, include those on the perfect crystal, and the semilocal search for the defect's structures."]}}